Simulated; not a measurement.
{"material": "amorphous Sb₃₆Te₃₈Se₂₆", "nominal_atomic_percent": {"Sb": 36.0, "Se": 26.0, "Te": 38.0}, "how_its_cells_were_made": "A learned potential (a NEP) cooled 6 melts of about 100 atoms (starting temperature 1200 K) at 0.7 to 2.1 K/ps, under 0.3 GPa, and another, PET-MAD, annealed them. VASP, in r²SCAN+rVV10 without spin, then relaxed each glass's atoms and volume at 0 K. The melts were cooled under a load, which was chosen to bring six trial glasses near their measured densities. So fast a quench leaves more disorder than a real glass has, and the composition may really crystallise or unmix.", "cell": "Number 2 of 6. One cell's values scatter about the glass's.", "atoms_in_the_cell": {"Sb": 36, "Se": 26, "Te": 38}, "structure": {"method": "A learned potential's quench, last relaxed in r²SCAN+rVV10 by our DFT code.", "cubic_cell_side_angstrom": 14.866, "positions_angstrom": {"Sb": [[5.87, 8.42, 13.63], [14.2, 4.5, 0.65], [9.22, 7.3, 10.04], [6.55, 11.27, 6.31], [5.94, 0.41, 2.09], [2.24, 5.86, 3.41], [1.05, 1.53, 7.71], [9.85, 4.42, 7.2], [11.04, 12.33, 9.66], [10.07, 11.83, 2.02], [6.61, 13.47, 9.67], [4.18, 11.22, 11.13], [11.8, 1.02, 1.17], [7.23, 4.4, 3.48], [8.73, 3.47, 14.34], [0.23, 11.8, 9.7], [6.32, 10.81, 1.73], [0.13, 7.84, 9.4], [2.23, 0.91, 3.69], [8.76, 11.83, 13.26], [11.32, 4.18, 3.56], [1.38, 0.69, 0.05], [13.08, 11.31, 13.2], [1.71, 8.89, 0.73], [11.26, 4.22, 11.01], [2.59, 9.75, 4.48], [9.02, 0.73, 5.15], [10.17, 9.57, 5.96], [4.23, 7.03, 10.07], [13.77, 4.68, 6.82], [4.18, 4.47, 13.68], [4.05, 2.61, 9.95], [5.25, 1.6, 6.33], [7.3, 7.54, 6.12], [13.87, 9.68, 5.92], [11.78, 0.96, 8.37]], "Se": [[0.1, 10.13, 11.76], [2.11, 5.41, 9.72], [12.44, 6.2, 12.85], [4.03, 3.6, 7.55], [11.55, 2.42, 6.17], [0.61, 3.06, 5.65], [13.22, 9.65, 8.46], [8.17, 10.3, 4.41], [10.72, 12.99, 14.62], [7.09, 13.11, 0.83], [6.72, 14.32, 4.39], [1.06, 11.24, 6.03], [5.79, 13.16, 12.09], [5.65, 6.04, 4.77], [4.6, 10.49, 14.61], [5.33, 8.99, 6.85], [1.51, 10.87, 2.36], [9.24, 5.66, 12.15], [3.51, 14.17, 2.03], [11.43, 6.14, 9.02], [9.03, 14.09, 7.14], [4.58, 12.11, 8.66], [7.76, 3.09, 5.89], [13.35, 2.64, 2.64], [12.92, 5.9, 4.67], [6.12, 1.15, 9.17]], "Te": [[14.11, 14.3, 7.12], [2.47, 9.39, 8.98], [8.72, 9.62, 0.38], [10.81, 10.27, 11.73], [7.27, 1.38, 13.1], [0.02, 7.28, 2.39], [1.27, 4.12, 11.86], [11.84, 11.83, 5.91], [12.66, 8.94, 0.04], [2.31, 13.59, 10.82], [9.15, 6.62, 3.28], [13.2, 13.61, 10.99], [0.08, 6.35, 13.14], [3.3, 7.7, 12.62], [6.68, 9.4, 11.1], [13.71, 2.62, 9.6], [9.13, 2.02, 1.97], [1.41, 13.16, 13.42], [14.36, 13.88, 3.88], [14.18, 2.3, 13.6], [10.88, 5.83, 1.25], [0.77, 6.94, 6.78], [10.79, 1.3, 12.53], [9.36, 14.21, 11.1], [6.57, 5.12, 0.41], [2.93, 14.59, 6.18], [3.94, 7.61, 1.96], [1.99, 3.81, 1.43], [8.82, 10.12, 8.33], [5.73, 4.56, 11.25], [11.54, 14.23, 3.54], [12.46, 10.36, 2.42], [9.39, 2.72, 9.37], [14.28, 13.72, 1.05], [4.53, 1.65, 13.68], [4.47, 2.8, 3.75], [4.49, 11.81, 4.29], [7.32, 5.84, 8.41]]}}, "density": {"method": "The volume that VASP's r²SCAN+rVV10 gave after the learned potential's quench.", "known_error": "It was about 4% under the measured density in 32 chalcogenide glasses and films.", "g_per_cm3": 5.7}, "thermal_conductivity": {"method": "Calculated by the harmonic theory of Allen and Feldman, in r²SCAN+rVV10 without spin, by our plane-wave PAW DFT code. That relaxed the cell's atoms again at its volume, to 0.003 eV/Å, and found its force constants by perturbation theory, at 300 eV and Γ. They were interpolated to 4×4×4 wavevectors, with the long-ranged forces of the Born charges. A mode's diffusivity sums its couplings to the others by the heat flux, and we gave that sum's delta function a Gaussian's standard deviation of 0.29 meV, which is four spacings of the lower half of the modes. The modes have Bose–Einstein statistics, and the structure is frozen at every temperature. Anharmonicity, the long free paths of sound waves, any electrons' heat and a film's interfaces are left out.", "known_error": "It usually reads low, and it failed its check on changes. For about 35 chalcogenide glasses and films at room temperature, it gave a median of about 0.75 of the measured value, and 0.6 to 1.15 for eight in ten. Most bulk selenides read about 0.7, as did Ge₂Sb₂Te₅, the best-measured film, while one laboratory's films and two Te-rich glasses mostly read high. It followed the changes among bulk Ge–Ga–Se glasses, but among like tellurides it did worse than assuming none. Other temperatures are unchecked, and many such glasses soften or crystallise below 600 K.", "at_300_k_w_per_m_k": 0.179, "along_x_y_and_z_at_300_k_w_per_m_k": [0.199, 0.159, 0.179], "by_temperature_w_per_m_k": {"100 K": 0.165, "150 K": 0.173, "200 K": 0.177, "250 K": 0.178, "300 K": 0.179, "400 K": 0.18, "500 K": 0.18, "600 K": 0.181}}, "dielectric_response": {"method": "Perturbation theory in r²SCAN+rVV10 by our DFT code, on one shifted k-point, with the ions' part from the harmonic modes at Γ. One soft mode can dominate that part in a cell.", "known_error": "These weren't checked against measurements, and defect levels in a quenched cell's gap can inflate them. In 99 chalcogenide cells the electronic constant was a median 6% above that of a method in VASP, and the static one 9%. In this cell, the program warned that the k-points may be too few for this response.", "electronic_dielectric_constant": 17.9, "static_dielectric_constant": 51.7, "mean_born_charges_e": {"Sb": 3.74, "Se": -2.66, "Te": -1.72}}, "notes_on_the_results": {"remarks": ["1 of the 6 melts showed Bragg peaks at first, and ended amorphous only when cooled again, faster."]}, "run_times": ["r²SCAN+rVV10 relaxation, perturbation theory with a field and Allen–Feldman sums in our DFT code (100 atoms): 3,454 s on 16 vCPUs (AMD EPYC)."]}